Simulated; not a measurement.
{"formula": "Sc5Sb", "space_group": "Cmmm", "property": "Bader charges", "method": {"name": "r²SCAN, with Bader's analysis of the density", "program": "our DFT code", "known_error": "In our tests on over 100 crystals, our DFT code's and VASP's mean charges of an element differed by 0.01 e in the median, and by about 0.3 e at most, in perchlorates, where our DFT code's match a calculation with all the electrons."}, "notes": ["A Bader charge is not an oxidation state: in a salt it's usually smaller, and in an alloy it also counts how the atoms share the space.", "Our own script averages the atoms' charges, and gives any maximum of the density on a bond between two like atoms of a non-metal or metalloid to those atoms.", "Electrons between the atoms, as in an electride, count as an atom's unless the density has a maximum there.", "The values leave out spin–orbit coupling.", "The remaining notes are on the crystal's structure and ground state.", "r²SCAN can give a metal moments that are too large, or that the real one lacks, and can choose the wrong order."], "caution": "Some of these results are doubtful; see the notes after them.", "values": {"mean_charges_e": {"Sc": null, "Sb": -2.2}, "mean_basin_volumes_Å3": {"Sc": 19.4, "Sb": 40.1}, "electrons_outside_the_atoms_per_formula_unit": null}, "structure": {"cell": {"a": 4.443, "b": 14.408, "c": 4.407}, "sites": [["Sc", "2a", 0, 0, 0], ["Sc", "4i", 0, 0.3334, 0], ["Sc", "4j", 0, 0.1637, 0.5], ["Sb", "2c", 0.5, 0, 0.5]], "relaxed_in": "r²SCAN", "starting_structure": "a calculated one from the Alexandria database"}, "ground_state": {"method": "r²SCAN", "program": "our DFT code", "energy_above_hull_meV_per_atom": 94, "magnetic_order": "ferromagnetic", "kind_of_order_is_decided_in_this_method": false}, "notes_on_the_results": {"notes": ["The density has maxima away from the nuclei, whose 0.54 electrons per formula unit belong to no atom.", "Some are so faint that a small change of the density could remove them. Sc has +0.55 e with them and about +0.44 without, so its charge is not settled.", "The basins leave out 3% of the cell, where the density is under 0.001 electrons per bohr³ or belongs to no atom.", "The remaining notes are on the crystal's structure and ground state.", "The magnetic order is undecided, since the lowest states are too close to rank with confidence."]}, "run_times": {"this_property": ["Our DFT code, r²SCAN single point with Bader charges (6 atoms, 720 k-points, spin-polarised): 23 s on 16 vCPUs (AMD EPYC)."]}}